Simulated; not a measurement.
{"formula": "Mn3Fe13", "space_group": "Amm2", "property": "relaxed structure and formation energy", "method": {"name": "r²SCAN", "program": "dft", "known_error": "On magnetic metals in our tests, it missed measured formation enthalpies by 0.08 eV per atom and volumes by 2% on average. Its competing phases and elements may have used any of our builds. Put on one zero, their energies agreed within 0.13 meV per atom in nine of ten, but about one magnetic run in fifty ended in another state."}, "notes": ["A learned potential took the relaxation's first steps, and DFT finished it. No distortion of lower symmetry was looked for, except any that an order of spins or orbitals brings, so the crystal may be unstable against one.", "The hull is built from a list of measured and predicted phases of these elements, in the same method. Most of those were relaxed by a learned potential and then loosely by DFT, which in a few left the potential's cell as it was.", "In our tests the cohesive energies of 22 transition metals missed by 0.4 eV per atom on average, and a compound carries its elements' errors in proportion.", "The states at the Fermi level are averaged over about 0.1 eV.", "A label such as Mn1 counts that element's sites, in the structure's order.", "The formation energy is relative to antiferromagnetic δ-Mn (lower in r²SCAN than its usual form) and ferromagnetic bcc Fe.", "r²SCAN puts the magnetic metals Cr, Fe and Co too low in energy beside many of their compounds, so one that has been made can seem unstable, most of all where that element is among its competing phases. In our tests, the formation energies of CoSb, Co₂P, Zr₂Co, HfCo₂, FeGe, FeSi and Cr₃Si lay about 0.1 to 0.2 eV per atom above measured ones, but those of Pt's alloys with Cr or Fe (CrPt₃, FePt, FePt₃ and Fe₃Pt) lay about as far below.", "r²SCAN can give a metal moments that are too large, or that the real one lacks, and can choose the wrong order."], "caution": "Some of these results are doubtful; see the notes after them.", "values": {"formation_energy_eV_per_atom": 0.076, "energy_above_hull_meV_per_atom": 76, "cohesive_energy_eV_per_atom": 4.32, "band_gap_eV": 0.0, "states_at_fermi_level_per_eV_per_atom": 0.73, "unenhanced_sommerfeld_coefficient_mJ_per_K2_per_mol_of_atoms": 1.71, "density_g_per_cm3": 7.65, "volume_Å3_per_atom": 12.08, "magnetic_order": "ferrimagnetic", "kind_of_order_is_decided_in_this_method": true, "net_moment_μB_per_formula_unit": 36.69, "dimensions_of_bonding": 3, "is_polar": true, "nearest_neighbours_Å": {"Fe–Fe": 2.41, "Mn–Mn": 2.49}, "neighbours": {"Mn1": "2 Mn at 2.49 Å and 12 Fe at 2.52 to 2.96 Å", "Mn2": "1 Mn at 2.49 Å and 13 Fe at 2.50 to 2.96 Å", "Fe1 and Fe5": "10 Fe (6 at 2.44 to 2.53 and 4 at 2.89 to 2.92 Å) and 4 Mn (2 at 2.51 to 2.53 and 2 at 2.82 to 2.96 Å)", "Fe2 and Fe3": "11 Fe at 2.41 to 2.90 Å and 2 Mn at 2.50 to 2.55 Å", "Fe4": "11 Fe (7 at 2.41 to 2.54 and 4 at 2.90 to 2.92 Å) and 3 Mn (1 at 2.54, 1 at 2.82 and 1 at 2.96 Å)", "Fe6": "12 Fe (8 at 2.49 to 2.53 and 4 at 2.89 to 2.90 Å) and 2 Mn at 2.86 Å", "Fe7": "11 Fe (6 at 2.46 to 2.54 and 5 at 2.89 to 2.90 Å) and 3 Mn (1 at 2.51, 1 at 2.53 and 1 at 2.88 Å)"}, "lowest_mixture_of_other_formulas": [{"formula": "Fe", "share_of_atoms": 0.812}, {"formula": "Mn", "share_of_atoms": 0.188}], "energy_above_that_mixture_meV_per_atom": 76}, "structure": {"cell": {"a": 8.085, "b": 8.264, "c": 5.785}, "sites": [["Mn", "2a", 0, 0, 0], ["Mn", "4c", 0.2495, 0, 0.2528], ["Fe", "2a", 0, 0, 0.5118], ["Fe", "2b", 0.5, 0, -0.0139], ["Fe", "2b", 0.5, 0, 0.5055], ["Fe", "4c", 0.2533, 0, 0.7406], ["Fe", "4d", 0, 0.2479, 0.2558], ["Fe", "4e", 0.5, 0.2554, 0.7471], ["Fe", "8f", 0.2494, 0.2489, -0.0017]], "relaxed_in": "r²SCAN", "before_relaxation": {"source": "a calculated one from the Alexandria database", "space_group": "Amm2", "cell": {"a": 7.107, "b": 7.042, "c": 7.166}, "sites": [["Mn", "2a", 0, 0, 0], ["Mn", "4c", 0.2554, 0, 0.2682], ["Fe", "2a", 0, 0, 0.5076], ["Fe", "2b", 0.5, 0, 0.0184], ["Fe", "2b", 0.5, 0, 0.5099], ["Fe", "4c", 0.2409, 0, 0.7636], ["Fe", "4d", 0, 0.2439, 0.2557], ["Fe", "4e", 0.5, 0.2432, 0.7652], ["Fe", "8f", 0.2465, 0.2491, 0.0155]]}}, "notes_on_the_results": {"notes": ["The crystal's relaxation moved far from the starting structure.", "Another structure of this formula, one built by analogy in space group P4/mmm, lies 15 meV per atom above the crystal."]}, "run_times": {"relaxation_and_ground_state": ["The learned potential PET-OMat, first guess at the structure, which DFT may not use (16 atoms): 8 s on 4 vCPUs (Intel Xeon).", "r²SCAN single point, 38 runs (spin-polarised): from 28 s (16 atoms, 72 k-points) to 5.3 min (16 atoms, 240 k-points, light settings) on 4 vCPUs, summing to 56 min.", "r²SCAN single point, 29 runs (spin-polarised): from 14 s to 88 s (both of those: 16 atoms, 240 k-points, light settings) on 16 vCPUs, summing to 18 min.", "r²SCAN single point, 2 runs (16 atoms, 240 k-points, spin-polarised, light settings): 4 to 6 s each on one H100 GPU.", "r²SCAN relaxation, 4 runs (16 atoms, spin-polarised): from 26 s (216 k-points, 3 steps) to 94 s (256 k-points, 14 steps) on 16 vCPUs (AMD EPYC), summing to 3.2 min.", "r²SCAN relaxation (16 atoms, 500 k-points, spin-polarised, 5 steps): 6 s on one H100 GPU.", "r²SCAN single point, 4 runs (16 atoms, 240 k-points, spin-polarised, light settings): 3.6 to 7.6 min each on 16 vCPUs, summing to 25 min.", "r²SCAN single point, 2 runs (16 atoms, 240 k-points, spin-polarised, light settings): 6.9 to 12 min each on 4 vCPUs (Intel Xeon Platinum 8488C).", "r²SCAN single point (16 atoms, 240 k-points, spin-polarised, light settings): 10 min on 32 vCPUs (Intel Xeon).", "r²SCAN single point (16 atoms, 256 k-points, spin-polarised, light settings): 88 s on one H100 GPU.", "r²SCAN single point, with its SCF unconverged, 3 runs (16 atoms, spin-polarised, light settings): from 10 min (256 k-points) to 20 min (240 k-points) on 4 vCPUs, summing to 50 min.", "r²SCAN relaxation, with its SCF unconverged (16 atoms, 240 k-points, spin-polarised, 9 steps): 94 s on one H100 GPU.", "r²SCAN relaxation (16 atoms, 240 k-points, spin-polarised, 32 steps): 27 min on one H100 GPU.", "r²SCAN single point with band energies (16 atoms, 500 k-points, bands at 193 k-points, spin-polarised): 1.8 min on 16 vCPUs (Intel Xeon).", "Together these used 27 vCPU-hours and 31 min of an H100."]}}